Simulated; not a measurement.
{"formula": "CaBi2O4", "space_group": "C2/m", "property": "infrared spectrum", "method": {"name": "r²SCAN, from the harmonic vibrations at Γ and the Born charges", "program": "dft", "known_error": "In our tests of r²SCAN on 200 measured infrared and Raman lines of 41 crystals, half of the frequencies were within 1.6% and nine in ten within 7%, soft ones worst, but no intensity was compared with a measurement."}, "notes": ["By symmetry, the optical modes are 6Ag + 3Bg, seen in Raman spectra alone; and 3Au + 6Bu, seen in infrared spectra alone.", "Only a few kinds of bond are examined in naming a mode's motion, so it may also stretch others.", "The lines are at their harmonic, transverse frequencies. Stability away from Γ wasn't calculated. Intensities are areas, averaged over directions and for a mole of the formula as it's written. A relative one has the largest as 100, and is null where symmetry forbids the line. Brackets give the direction of the field that is absorbed. Only the main shares of the kinetic energy are given.", "The values leave out spin–orbit coupling."], "values": {"infrared_active_lines": 9, "strongest_line_cm-1": 254, "its_intensity_km_per_mol": 2018, "total_intensity_km_per_mol": 5905, "highest_polar_longitudinal_frequency_cm-1": 576, "lines": [{"frequency_cm-1": 62, "symmetry": "Bg", "relative_intensity": null, "raman_active": true, "kinetic_energy": "Bi 98%"}, {"frequency_cm-1": 99, "symmetry": "Bu (⊥ b)", "relative_intensity": 35, "raman_active": false, "kinetic_energy": "O 46%, Ca 36%, Bi 18%"}, {"frequency_cm-1": 100, "symmetry": "Ag", "relative_intensity": null, "raman_active": true, "kinetic_energy": "Bi 94%"}, {"frequency_cm-1": 115, "symmetry": "Au (∥ b)", "relative_intensity": 14, "raman_active": false, "kinetic_energy": "Ca 57%, O 26%, Bi 17%"}, {"frequency_cm-1": 130, "symmetry": "Ag", "relative_intensity": null, "raman_active": true, "kinetic_energy": "Bi 92%"}, {"frequency_cm-1": 248, "symmetry": "Bu (⊥ b)", "relative_intensity": 46, "raman_active": false, "kinetic_energy": "Ca 68%, O 31%"}, {"frequency_cm-1": 254, "symmetry": "Au (∥ b)", "relative_intensity": 100, "raman_active": false, "kinetic_energy": "O 65%, Ca 34%"}, {"frequency_cm-1": 284, "symmetry": "Bu (⊥ b)", "relative_intensity": 3, "raman_active": false, "kinetic_energy": "Ca 56%, O 33%"}, {"frequency_cm-1": 288, "symmetry": "Ag", "relative_intensity": null, "raman_active": true, "kinetic_energy": "O 95%"}, {"frequency_cm-1": 329, "symmetry": "Bu (⊥ b)", "relative_intensity": 48, "raman_active": false, "kinetic_energy": "O 76%, Ca 23%"}, {"frequency_cm-1": 331, "symmetry": "Bg", "relative_intensity": null, "raman_active": true, "kinetic_energy": "O 99%"}, {"frequency_cm-1": 379, "symmetry": "Au (∥ b)", "relative_intensity": 15, "raman_active": false, "kinetic_energy": "O 97%", "motion": "stretches Bi–O"}, {"frequency_cm-1": 398, "symmetry": "Ag", "relative_intensity": null, "raman_active": true, "kinetic_energy": "O 94%", "motion": "stretches Bi–O"}, {"frequency_cm-1": 400, "symmetry": "Bu (⊥ b)", "relative_intensity": 15, "raman_active": false, "kinetic_energy": "O 96%", "motion": "stretches Bi–O"}, {"frequency_cm-1": 403, "symmetry": "Bg", "relative_intensity": null, "raman_active": true, "kinetic_energy": "O 99%", "motion": "stretches Bi–O"}, {"frequency_cm-1": 443, "symmetry": "Ag", "relative_intensity": null, "raman_active": true, "kinetic_energy": "O 99%"}, {"frequency_cm-1": 478, "symmetry": "Ag", "relative_intensity": null, "raman_active": true, "kinetic_energy": "O 97%", "motion": "stretches Bi–O"}, {"frequency_cm-1": 517, "symmetry": "Bu (⊥ b)", "relative_intensity": 16, "raman_active": false, "kinetic_energy": "O 95%", "motion": "stretches Bi–O"}]}, "structure": {"cell": {"a": 11.241, "b": 3.519, "c": 6.653, "beta": 112.82}, "sites": [["Ca", "2a", 0, 0, 0], ["Bi", "4i", 0.2131, 0, 0.7294], ["O", "4i", 0.1831, 0, 0.3236], ["O", "4i", 0.368, 0, 0.0434]], "relaxed_in": "r²SCAN", "starting_structure": "a calculated one from the Alexandria database"}, "ground_state": {"method": "r²SCAN", "program": "dft", "energy_above_hull_meV_per_atom": 27, "magnetic_order": "none"}, "notes_on_the_results": {"notes": ["The Born charges, as means over directions and each element's atoms, are 2.46 for Ca, 3.79 for Bi and −2.51 for O. A line's dipole needn't follow from the mean Born charges, since their principal values run from 1.56 to 3.51 for Ca, from 1.73 to 4.84 for Bi and from −3.47 to −1.43 for O.", "The remaining notes are on the crystal's structure and ground state.", "The crystal lies 27 meV per atom above another structure of this formula, one from the Materials Project in space group C2/c.", "Without spin–orbit coupling, a wide gap in r²SCAN of an oxide of Bi is typically within about 10% of the measured edge of absorption."]}, "run_times": {"this_property": ["r²SCAN DFPT Γ-point phonons, permittivity and Born charges with their ground state (7 atoms, 120 k-points, further k-points of its own for the field's response): 20 s on 16 vCPUs (AMD EPYC)."]}}